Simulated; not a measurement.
{"series": "A radical breaks one of a surface atom's bonds (the etchant: Cl; the surface: Si(100)-(2×1), with one Cl on each dimer atom; the site: 1; the atom's end groups: Cl; the atom's bonds to the solid: 3; the atom that the radical attacks: the reacting one; the atom's replaced neighbours: 2 Ge; the kind of bond: one to the solid)", "what_changes": "the bond", "about": "These values are gathered from the members' own records, and the series may have further members that aren't given here. A pair of members is compared in the methods that have both. The methods disagree on it if two put it in opposite orders, each by more than any stated margin, and it's otherwise too close to tell if one is within that margin. Signs are counted likewise. A percentage is null where the mean size is within the margin. Agreement between methods doesn't show that they're right.", "quantities": [{"quantity": "the adsorption energy, in eV", "methods_and_checks": [{"for": ["to *Ge (a back bond)"], "about": "Plane-wave PAW DFT on slabs in the DFT code, with no zero-point terms. A learned potential proposed the structures, r²SCAN+rVV10 converged them, and any other method is a single point on those. For five abstractions of H from silanes and germane by H or Br atoms in the gas, whose measured activation energies are 0.03 to 0.22 eV, r²SCAN+rVV10 and HSE06-D3(BJ) gave no barrier, and CCSD(T) on r²SCAN+rVV10's paths was 67% too low, so all missed our mark. The highest step of one atom's removal didn't predict the measured activation energies of eight whole etches of Si and SiO₂, and missed our mark. Three of those, all by halogens or their atoms, had a stage for which no path to a stable product was found, and the other five were off by 0.8 eV on average (about 80%). RPBE has no dispersion term, so can put a state that dispersion binds, as it does a large adsorbed molecule, far too high. The methods' agreement is therefore also counted without it. A value “on a cluster” is a hybrid's on the slab, corrected to the named method on a cluster that is cut from it, and so isn't independent of that hybrid's."}, {"for": ["to *SiCl (a dimer bond)"], "about": "Plane-wave PAW DFT on slabs in the DFT code, with no zero-point terms. A learned potential proposed the structures, r²SCAN+rVV10 converged them, and any other method is a single point on those. For five abstractions of H from silanes and germane by H or Br atoms in the gas, whose measured activation energies are 0.03 to 0.22 eV, r²SCAN+rVV10 and HSE06-D3(BJ) gave no barrier, and CCSD(T) on r²SCAN+rVV10's paths was 67% too low, so all missed our mark. The highest step of one atom's removal didn't predict the measured activation energies of eight whole etches of Si and SiO₂, and missed our mark. Three of those, all by halogens or their atoms, had a stage for which no path to a stable product was found, and the other five were off by 0.8 eV on average (about 80%). RPBE has no dispersion term, so can put a state that dispersion binds, as it does a large adsorbed molecule, far too high. The methods' agreement is therefore also counted without it."}], "members": [{"member": "to *Ge (a back bond)", "note": "Its own record lists a doubt.", "r²SCAN+rVV10": -0.3, "HSE06-D3(BJ)": -0.24, "rev-vdW-DF2": -0.42, "RPBE": -0.13, "ωB97M-V on a cluster": -0.12}, {"member": "to *SiCl (a dimer bond)", "note": "Its own record lists a doubt. One of its states has partly filled levels, and so no true spin state.", "r²SCAN+rVV10": -0.3, "HSE06-D3(BJ)": -0.24, "rev-vdW-DF2": -0.42, "RPBE": -0.12}], "agreement": {"margin": 0.03, "all methods but RPBE and ωB97M-V on a cluster": {"on_each_member's_sign": {"agree": 2, "disagree": 0}, "on_each_pair's_order": {"agree": 0, "disagree": 0, "too_close_to_tell": 1}}, "all methods": {"on_each_member's_sign": {"agree": 2, "disagree": 0}, "on_each_pair's_order": {"agree": 0, "disagree": 0, "too_close_to_tell": 1}}, "HSE06-D3(BJ) against r²SCAN+rVV10": {"on_each_member's_sign": {"agree": 2, "disagree": 0}, "on_each_pair's_order": {"agree": 0, "disagree": 0, "too_close_to_tell": 1}, "mean_difference": 0.06, "mean_absolute_difference_as_percent_of_the_mean_size": 20.0, "mean_absolute_difference_in_changes_between_members_as_percent_of_their_mean_size": null}, "rev-vdW-DF2 against r²SCAN+rVV10": {"on_each_member's_sign": {"agree": 2, "disagree": 0}, "on_each_pair's_order": {"agree": 0, "disagree": 0, "too_close_to_tell": 1}, "mean_difference": -0.12, "mean_absolute_difference_as_percent_of_the_mean_size": 40.0, "mean_absolute_difference_in_changes_between_members_as_percent_of_their_mean_size": null}, "RPBE against r²SCAN+rVV10": {"on_each_member's_sign": {"agree": 2, "disagree": 0}, "on_each_pair's_order": {"agree": 0, "disagree": 0, "too_close_to_tell": 1}, "mean_difference": 0.175, "mean_absolute_difference_as_percent_of_the_mean_size": 58.3, "mean_absolute_difference_in_changes_between_members_as_percent_of_their_mean_size": null}}}, {"quantity": "the reaction energy, in eV", "methods_and_checks": [{"for": ["to *Ge (a back bond)"], "about": "Plane-wave PAW DFT on slabs in the DFT code, with no zero-point terms. A learned potential proposed the structures, r²SCAN+rVV10 converged them, and any other method is a single point on those. For five abstractions of H from silanes and germane by H or Br atoms in the gas, whose measured activation energies are 0.03 to 0.22 eV, r²SCAN+rVV10 and HSE06-D3(BJ) gave no barrier, and CCSD(T) on r²SCAN+rVV10's paths was 67% too low, so all missed our mark. The highest step of one atom's removal didn't predict the measured activation energies of eight whole etches of Si and SiO₂, and missed our mark. Three of those, all by halogens or their atoms, had a stage for which no path to a stable product was found, and the other five were off by 0.8 eV on average (about 80%). RPBE has no dispersion term, so can put a state that dispersion binds, as it does a large adsorbed molecule, far too high. The methods' agreement is therefore also counted without it. A value “on a cluster” is a hybrid's on the slab, corrected to the named method on a cluster that is cut from it, and so isn't independent of that hybrid's."}, {"for": ["to *SiCl (a dimer bond)"], "about": "Plane-wave PAW DFT on slabs in the DFT code, with no zero-point terms. A learned potential proposed the structures, r²SCAN+rVV10 converged them, and any other method is a single point on those. For five abstractions of H from silanes and germane by H or Br atoms in the gas, whose measured activation energies are 0.03 to 0.22 eV, r²SCAN+rVV10 and HSE06-D3(BJ) gave no barrier, and CCSD(T) on r²SCAN+rVV10's paths was 67% too low, so all missed our mark. The highest step of one atom's removal didn't predict the measured activation energies of eight whole etches of Si and SiO₂, and missed our mark. Three of those, all by halogens or their atoms, had a stage for which no path to a stable product was found, and the other five were off by 0.8 eV on average (about 80%). RPBE has no dispersion term, so can put a state that dispersion binds, as it does a large adsorbed molecule, far too high. The methods' agreement is therefore also counted without it."}], "members": [{"member": "to *Ge (a back bond)", "note": "Its own record lists a doubt.", "r²SCAN+rVV10": -1.59, "HSE06-D3(BJ)": -1.49, "rev-vdW-DF2": -1.62, "RPBE": -0.9, "ωB97M-V on a cluster": -1.53}, {"member": "to *SiCl (a dimer bond)", "note": "Its own record lists a doubt. One of its states has partly filled levels, and so no true spin state.", "r²SCAN+rVV10": -1.6, "HSE06-D3(BJ)": -1.59, "rev-vdW-DF2": -1.55, "RPBE": -0.74}], "agreement": {"margin": 0.03, "all methods but RPBE and ωB97M-V on a cluster": {"on_each_member's_sign": {"agree": 2, "disagree": 0}, "on_each_pair's_order": {"agree": 0, "disagree": 1}}, "all methods": {"on_each_member's_sign": {"agree": 2, "disagree": 0}, "on_each_pair's_order": {"agree": 0, "disagree": 1}}, "HSE06-D3(BJ) against r²SCAN+rVV10": {"on_each_member's_sign": {"agree": 2, "disagree": 0}, "on_each_pair's_order": {"agree": 0, "disagree": 0, "too_close_to_tell": 1}, "mean_difference": 0.055, "mean_absolute_difference_as_percent_of_the_mean_size": 3.4, "mean_absolute_difference_in_changes_between_members_as_percent_of_their_mean_size": null}, "rev-vdW-DF2 against r²SCAN+rVV10": {"on_each_member's_sign": {"agree": 2, "disagree": 0}, "on_each_pair's_order": {"agree": 0, "disagree": 0, "too_close_to_tell": 1}, "mean_difference": 0.01, "mean_absolute_difference_as_percent_of_the_mean_size": 2.5, "mean_absolute_difference_in_changes_between_members_as_percent_of_their_mean_size": null}, "RPBE against r²SCAN+rVV10": {"on_each_member's_sign": {"agree": 2, "disagree": 0}, "on_each_pair's_order": {"agree": 0, "disagree": 0, "too_close_to_tell": 1}, "mean_difference": 0.775, "mean_absolute_difference_as_percent_of_the_mean_size": 48.6, "mean_absolute_difference_in_changes_between_members_as_percent_of_their_mean_size": null}}}]}